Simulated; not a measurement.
{"formula": "SrZn(SeO3)2", "space_group": "P2_1/c", "property": "Bader charges", "method": {"name": "r²SCAN, with Bader's analysis of the density", "program": "our DFT code", "known_error": "In our tests on over 100 crystals, our DFT code's and VASP's mean charges of an element differed by 0.01 e in the median, and by about 0.3 e at most, in perchlorates, where our DFT code's match a calculation with all the electrons."}, "notes": ["A Bader charge is not an oxidation state: in a salt it's usually smaller, and in an alloy it also counts how the atoms share the space.", "Our own script averages the atoms' charges, and gives any maximum of the density on a bond between two like atoms of a non-metal or metalloid to those atoms.", "The remaining notes are on the crystal's structure and ground state.", "The gap in r²SCAN is typically 20 to 30% too narrow, by our tests."], "structure": {"cell": {"a": 4.511, "b": 14.936, "c": 10.025, "beta": 111.47}, "sites": [["Sr", "4e", 0.215, 0.1172, 0.4562], ["Zn", "4e", 0.0065, 0.1495, 0.7716], ["Se", "4e", 0.1295, 0.6949, 0.4394], ["Se", "4e", 0.4718, 0.504, 0.7221], ["O", "4e", 0.0828, 0.2113, 0.9506], ["O", "4e", 0.1006, 0.5186, 0.727], ["O", "4e", 0.1589, 0.1839, 0.2211], ["O", "4e", 0.2246, 0.6938, 0.9263], ["O", "4e", 0.3326, 0.5363, 0.1099], ["O", "4e", 0.4192, 0.115, 0.752]], "relaxed_in": "r²SCAN", "starting_structure": "a measured one from the Crystallography Open Database"}, "values": {"mean_charges_e": {"Sr": 1.7, "Zn": 1.38, "Se": 2.05, "O": -1.2}, "mean_basin_volumes_Å3": {"Sr": 17.0, "Zn": 10.3, "Se": 17.7, "O": 15.7}}, "ground_state": {"method": "r²SCAN", "program": "our DFT code", "energy_above_hull_meV_per_atom": 0, "magnetic_order": "none"}, "run_times": {"this_property": ["Our DFT code, r²SCAN single point with Bader charges (40 atoms, 64 k-points): 35 s on 16 vCPUs (AMD EPYC)."]}}